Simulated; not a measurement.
{"formula": "LaY2Rh9", "space_group": "R-3m", "property": "electric field gradients and quadrupole couplings", "method": {"name": "r²SCAN", "program": "dft", "known_error": "In our tests on 74 crystals, 83 quadrupole couplings of various elements lay typically 10% from the measured ones, and within 25% four times in five, though small ones can be far off."}, "notes": ["The gradients are for atoms at rest. Vzz is the tensor's principal value of largest size. A coupling is the size of eQVzz/h, for the isotope's tabulated quadrupole moment Q (Stone, IAEA, INDC(NDS)-0833, 2021). A site's number counts its element's sites in the structure's order."], "caution": "Some of these results are doubtful; see the notes after them.", "structure": {"cell": {"a": 5.267, "c": 26.082}, "sites": [["La", "3a", 0, 0, 0], ["Y", "6c", 0, 0, 0.1393], ["Rh", "3b", 0, 0, 0.5], ["Rh", "6c", 0, 0, 0.3328], ["Rh", "18h", 0.1666, 0.8334, 0.2501]], "relaxed_in": "r²SCAN", "starting_structure": "a calculated one from the Alexandria database"}, "values": {"sites": {"La": {"Vzz_1e21_V_per_m2": 8.63, "asymmetry": 0.0, "Vzz_axis": "along c", "isotope": "139La", "quadrupole_coupling_size_MHz": 43.0, "highest_NQR_line_MHz": 9.21}, "Y": {"Vzz_1e21_V_per_m2": 2.47, "asymmetry": 0.0}, "Rh1": {"Vzz_1e21_V_per_m2": -2.63, "asymmetry": 0.0}, "Rh2": {"Vzz_1e21_V_per_m2": -1.39, "asymmetry": 0.0}, "Rh3": {"Vzz_1e21_V_per_m2": -2.33, "asymmetry": 0.4}}}, "ground_state": {"method": "r²SCAN", "program": "dft", "energy_above_hull_meV_per_atom": 0, "magnetic_order": "none"}, "notes_on_the_results": {"notes": ["At Y, Rh1, Rh2 and Rh3, a coarser mesh of k-points may change the gradient by up to a quarter, or by 0.04 × 10²¹ V/m² where it is small."]}, "run_times": {"this_property": ["r²SCAN single point with electric field gradients (12 atoms, 864 k-points): 14 s on 16 vCPUs (AMD EPYC).", "r²SCAN single point with electric field gradients (12 atoms, 500 k-points): 27 s on 4 vCPUs (AMD EPYC).", "Together these used 5.5 vCPU-minutes."]}}